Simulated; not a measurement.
{"formula": "Rb5Pa3Te8", "space_group": "R-3m", "property": "magnetic ground state among collinear orders", "method": {"name": "r²SCAN+rVV10", "program": "dft", "known_error": "On compounds of Ce, Yb and the actinides in our tests, it told rightly whether a magnet has a net moment or is an antiferromagnet in 29 of 41, and gave moments to 30 of 43 that have no magnetic order. Its competing phases and elements may have used any of our builds. Put on one zero, their energies agreed within 0.13 meV per atom in nine of ten, but about one magnetic run in fifty ended in another state."}, "notes": ["The moments are spins alone, and a site's is that within a sphere whose radius is about 0.4 of its atom's shortest bond.", "A label such as Te2 counts that element's sites, in the structure's order.", "The values with spin–orbit coupling rest on a further run, with no atom moved and the spins started along c. All the others leave it out.", "Few compounds of Pa have been made, so a missing competing phase is likelier than usual.", "A partly filled 5f shell has several states in r²SCAN, and a calculation can end in one that is up to 0.1 eV per atom above the lowest, with another gap and another ranking of the magnetic orders.", "The moments on protactinium are the spins alone, without the orbital moment, which opposes the spin and is usually as large or larger. The real moments on protactinium, and their order, may be quite different, or they may vanish.", "The fillings of the 5f orbitals in these states weren't compared, so some of the difference between them may not be a coupling of the spins."], "caution": "Some of these results are doubtful; see the notes after them.", "structure": {"cell": {"a": 9.391, "c": 25.153}, "sites": [["Rb", "3a", 0, 0, 0], ["Rb", "3b", 0, 0, 0.5], ["Rb", "9d", 0.5, 0, 0.5], ["Pa", "9e", 0.5, 0, 0], ["Te", "6c", 0, 0, 0.2651], ["Te", "18h", 0.1525, 0.8475, 0.5977]], "relaxed_in": "r²SCAN+rVV10", "starting_structure": "a calculated one from the Alexandria database"}, "values": {"magnetic_order": "antiferromagnetic", "kind_of_order_is_decided_in_this_method": true, "net_moment_μB_per_formula_unit": 0.0, "site_moments_μB": {"Pa": [1.39, -1.39, 1.23, -1.23], "Te2": [0.03, -0.03, 0.0]}, "with_spin_orbit": {"sizes_of_spin_moments_μB": {"Pa": {"from": 1.12, "to": 1.26}}}, "without_it_on_the_same_k_points": {"sizes_of_spin_moments_μB": {"Pa": {"from": 1.23, "to": 1.39}}}, "list_of_orders": [{"order": "the ground state's order (spins opposed in 2/3 of the Pa–Pa pairs at 4.66 Å and 1/3 at 8.85 Å)", "energy_meV_per_magnetic_atom": -15.6}, {"order": "parallel spins", "energy_meV_per_magnetic_atom": 0}, {"order": "spins opposed in none of the Pa–Pa pairs at 4.66 Å and all at 8.85 Å", "energy_meV_per_magnetic_atom": 0.4}, {"order": "spins opposed in 2/3 of the Pa–Pa pairs at 4.66 Å and 2/3 at 8.85 Å", "energy_meV_per_magnetic_atom": 15.4}]}, "ground_state": {"method": "r²SCAN+rVV10", "program": "dft", "energy_above_hull_meV_per_atom": 40}, "notes_on_the_results": {"notes": ["By their coarse meshes of k-points, the list's energies can be several meV off.", "Spins are opposed in 2/3 of the Pa–Pa pairs at 4.70 Å. The spins form (110) layers 2.3 Å apart, two up and two down.", "This is the lowest state found from six collinear starts. The list's distances and energies, per Pa, are from rougher runs with fewer k-points, on the structure relaxed from parallel spins. With the two compared states relaxed and with the full k-points, this state lies 23 meV per Pa below parallel spins. The list leaves out the state without moments, which lies at +567.", "In its magnetic order, a distortion strains the crystal by up to 0.3% and shifts atoms by up to 0.04 Å, which is averaged out in the structure that is given. Before that averaging, 1/3 of Pa has 6 Te (2 at 3.14, 2 at 3.15 and 2 at 3.22 Å) and 2/3 has 6 Te at 3.10 to 3.22 Å.", "The ground state's band edges weren't searched for again with spin–orbit coupling, so its gap with that may be too wide.", "In r²SCAN+rVV10, a gap as narrow as this crystal's is often half the real one, or less."]}}